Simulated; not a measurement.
{"formula": "Ca2Co2Ni15", "space_group": "R-3m", "property": "electric field gradients and quadrupole couplings", "method": {"name": "r²SCAN", "program": "our DFT code", "known_error": "In our tests on 74 crystals, none a known magnet or with a U, 83 quadrupole couplings lay typically 10% from the measured ones, but small ones can be far off, and in four salts with nearly degenerate d orbitals Fe's Mössbauer splittings were mostly 1.6 to 3 times too large."}, "notes": ["The gradients are for atoms at rest. Vzz is the tensor's principal value of largest size. A coupling is the size of eQVzz/h, for the isotope's tabulated quadrupole moment Q (Stone, IAEA, INDC(NDS)-0833, 2021). A site's number counts its element's sites in the structure's order.", "The gradients are those of the magnetic state, whose order, uneven filling of the orbitals or slight distortion can give a site a gradient or an asymmetry that the structure's symmetry forbids. Where it makes a site's atoms differ, the largest is given. An NQR line leaves out the hyperfine field of that order, which would split it.", "The remaining notes are on the crystal's structure and ground state.", "r²SCAN puts the magnetic metals Cr, Fe and Co too low in energy beside many of their compounds, so one that has been made can seem unstable, most of all where that element is among its competing phases.", "r²SCAN can give a metal moments that are too large, or that the real one lacks, and can choose the wrong order."], "caution": "Some of these results are doubtful; see the notes after them.", "values": {"sites": {"Ca": {"Vzz_1e21_V_per_m2": 1.59, "asymmetry": 0.0, "isotope": "43Ca", "quadrupole_coupling_size_MHz": 1.57, "highest_NQR_line_MHz": 0.336}, "Co": {"Vzz_1e21_V_per_m2": 4.39, "asymmetry": 0.0, "Vzz_axis": "along c (towards a neighbouring Co)", "isotope": "59Co", "quadrupole_coupling_size_MHz": 44.6, "highest_NQR_line_MHz": 9.56}, "Ni1": {"Vzz_1e21_V_per_m2": 0.84, "asymmetry": 0.51, "isotope": "61Ni", "quadrupole_coupling_size_MHz": 3.28, "highest_NQR_line_MHz": 1.71}, "Ni2": {"Vzz_1e21_V_per_m2": -1.72, "asymmetry": 0.69, "isotope": "61Ni", "quadrupole_coupling_size_MHz": 6.72, "highest_NQR_line_MHz": 3.62}, "Ni3": {"Vzz_1e21_V_per_m2": -1.62, "asymmetry": 0.4, "isotope": "61Ni", "quadrupole_coupling_size_MHz": 6.33, "highest_NQR_line_MHz": 3.25}}}, "structure": {"cell": {"a": 8.243, "c": 11.998}, "sites": [["Ca", "6c", 0, 0, 0.344], ["Co", "6c", 0, 0, 0.0924], ["Ni", "9d", 0.5, 0, 0.5], ["Ni", "18f", 0.2923, 0, 0], ["Ni", "18h", 0.164, 0.836, 0.1777]], "relaxed_in": "r²SCAN", "starting_structure": "a calculated one from the Alexandria database"}, "ground_state": {"method": "r²SCAN", "program": "our DFT code", "energy_above_hull_meV_per_atom": 22, "magnetic_order": "ferromagnetic"}, "notes_on_the_results": {"notes": ["By Löwdin's projections, Co's d orbitals hold 7.71 electrons, and dxy + dx²−y² − (dxz + dyz)/2 − dz² is +0.06, with z along the axis of Vzz. These counts move charge from anions to cations, so they compare only between sites with like neighbours, and to about 0.03 electron. A positive imbalance makes Vzz more positive, but uneven p orbitals, which aren't counted, often outweigh it.", "The gradient at Ni1, Ni2 and Ni3 is less sure than the known error says. In our repeats of gradients over 0.3 × 10²¹ V/m² that passed our other checks, our DFT code's and VASP's sizes differed by over a quarter at 17 of 48 sites of Ni and 12 of 44 of Ir, against 4% of all others.", "At Ca, Ni1, Ni2 and Ni3, a coarser mesh of k-points may change the gradient by up to a quarter, or by 0.04 × 10²¹ V/m² where it is small."]}, "run_times": {"this_property": ["Our DFT code, r²SCAN single point with electric field gradients, 2 runs (19 atoms, spin-polarised): 82 s (500 k-points) and 2.0 min (832 k-points) on 16 vCPUs.", "Our DFT code, r²SCAN single point (19 atoms, 500 k-points, spin-polarised): 2.6 min on 16 vCPUs (Intel Xeon).", "Together these used 96 vCPU-minutes."]}}